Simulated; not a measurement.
{"formula": "Mn3Co2", "space_group": "R-3m", "property": "Bader charges", "method": {"name": "r²SCAN, with Bader's analysis of the density", "program": "our DFT code", "known_error": "In our tests on over 100 crystals, our DFT code's and VASP's mean charges of an element differed by 0.01 e in the median, and by about 0.3 e at most, in perchlorates, where our DFT code's match a calculation with all the electrons."}, "notes": ["Sites are numbered by element in the order of the structure's list, and are given only where an element's atoms differ by 0.05 e or more.", "A Bader charge is not an oxidation state: in a salt it's usually smaller, and in an alloy it also counts how the atoms share the space.", "Our own script averages the atoms' charges, and gives any maximum of the density on a bond between two like atoms of a non-metal or metalloid to those atoms.", "Electrons between the atoms, as in an electride, count as an atom's unless the density has a maximum there.", "The remaining notes are on the crystal's structure and ground state.", "r²SCAN puts the magnetic metals Cr, Fe and Co too low in energy beside many of their compounds, so one that has been made can seem unstable, most of all where that element is among its competing phases.", "r²SCAN can give a metal moments that are too large, or that the real one lacks, and can choose the wrong order.", "r²SCAN's large moments on Mn made several metals' volumes over 5% too large in our tests."], "caution": "The crystal's structure or ground state is in some doubt; see the notes after the results.", "structure": {"cell": {"a": 4.126, "c": 12.548}, "sites": [["Mn", "3a", 0, 0, 0], ["Mn", "6c", 0, 0, 0.2037], ["Co", "6c", 0, 0, 0.4003]], "relaxed_in": "r²SCAN", "starting_structure": "a calculated one from the Alexandria database"}, "values": {"mean_charges_e": {"Mn": 0.29, "Co": -0.44}, "charges_of_unlike_sites_e": {"Mn1": 0.38, "Mn2": 0.25}, "mean_basin_volumes_Å3": {"Mn": 11.8, "Co": 13.1}}, "ground_state": {"method": "r²SCAN", "program": "our DFT code", "energy_above_hull_meV_per_atom": 85, "magnetic_order": "antiferromagnetic"}, "notes_on_the_results": {"notes": ["The remaining notes are on the crystal's structure and ground state.", "The crystal's relaxation moved far from the starting structure.", "The crystal's relaxation began in space group C2/m with 5 atoms in the primitive cell, and ended within 0.03 Å of the higher symmetry of space group R-3m.", "Against the structure on which the magnetic orders were first compared, the lowest one's relaxation strains the crystal by up to 2.6% and shifts atoms by up to 0.15 Å."]}, "run_times": {"this_property": ["Our DFT code, r²SCAN single point with Bader charges (10 atoms, 720 k-points, spin-polarised): 43 s on 16 vCPUs (AMD EPYC)."]}}